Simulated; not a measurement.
{"material": "α-FeSi₂ on GaN(10-10)", "family": "contacts to nitride semiconductors", "design": {"semiconductor": "GaN", "face": "(10-10)", "contact": "alpha-FeSi2"}, "name": "α-FeSi₂ on GaN(10-10)", "semiconductor": "GaN", "semiconductor_face": "(10-10)", "contact": "alpha-FeSi2", "contact_structure": "tetragonal", "contact_space_group": "P4/mmm", "spin": "none, so any magnetic order is left out", "terminating_element": null, "segregated_element": null, "method": "Periodic cells of alternating semiconductor and contact, each with two interfaces and its own orientation of the contact, which takes the strain. The learned potential PET-MAD chose each cell's endings and arrangement. Our DFT code then relaxed all but the semiconductor's middle in r²SCAN (PAW, 480 eV). A barrier joins r²SCAN's Fermi level to the bulk's HSE06 band edges through the electrostatic potential in that middle, with spin–orbit coupling in the valence edge. It and the interface energy are means of the cell's two interfaces. The interface energy is against the bulk semiconductor and the strained contact, whose strain energy is the learned potential's, at the chemical potentials given, which are in the middle of any range that is left free, and against the pure element for any added atoms. That with no reservoir has each cell at the potentials that favour it least, of those that the two crystals allow. A relaxation has settled once its forces are under 0.12 eV/Å and the next step promises under 0.03 eV, or once they are under 0.35 eV/Å and two steps have gained under 0.03 eV.", "check_against_measurements": {"summary": "This method failed its comparison with measurements on such contacts. Against published electron barriers of 13 contacts on GaN and AlN, it was 1.16 eV off (root mean square), though studies of n-type and p-type layers differ by more than that among themselves. Within one study, the difference between two contacts was 1.00 eV off, which is worse than the 0.42 eV of predicting none. AlGaN₂, BN, most compounds and interface energies are unchecked. That comparison came before the search was made to favour stoichiometric faces, and a rerun of most of its cases was still worse than predicting none. The calculated gaps of GaN and AlN are 3.15 and 5.61 eV, against a measured 3.43 (Liu et al., MRS Proceedings) and 6.02 (Physical Review B 82, 075208, 2010). So these values are this method's, and aren't known to be a real contact's.", "properties": {}}, "notes": ["every interface is clean and at 0 K; the search lets the outer 3 to 4 Å of each crystal mix, which for a reactive metal can take up most or all of the contact, as that may be only 11 Å thick", "the search is short and can miss the lowest arrangement, and the barriers have no image lowering or band bending", "the k-mesh is shifted to leave out the zone's centre, so states at a band's very edge aren't sampled; a negative barrier means that the Fermi level lies in the band, and its size is rough", "VASP supplied the band edges' small steps from the k-mesh to the true extrema, and the spin–orbit shift", "in choosing the cells, any more or less N than a stoichiometric face has was priced at whichever end of the semiconductor's range of chemical potentials favours it least"], "electron_barrier_eV": 0.57, "hole_barrier_eV": 2.58, "hse06_band_gap_eV": 3.15, "interface_energy_J_per_m2": 1.45, "interface_energy_with_no_reservoir_J_per_m2": 1.52, "values_are": "means over the cells", "cells_without_a_result": 0, "barrier_standard_error_eV": 0.19, "barrier_standard_error_is": "from the 0.27 eV by which such a contact's cells usually scatter", "chemical_potentials_against_the_elements_eV": {"Ga": -0.65, "N": -0.65, "Fe": -0.32, "Si": -0.16}, "cells": [{"contact_face": "(001)", "contact_strains_percent": [1.7, -3.1], "area_angstrom2": 49.7, "formula": "Fe21Ga48N48Si38", "electron_barrier_eV": 0.71, "hole_barrier_eV": 2.44, "interface_energy_J_per_m2": 1.6, "k_mesh": [4, 4, 1], "largest_force_eV_per_angstrom": 0.079, "relaxation_settled": true, "thickest_mixed_layer_angstrom": 0.0, "contact_atoms": 59, "contact_atoms_over_3.6_angstrom_from_the_semiconductors": 41, "structure_from_the_learned_potential": {"lattice_angstrom": [[3.188, 5.194, 0.0], [-6.377, 5.194, 0.0], [-0.451, -1.853, 36.885]], "species": ["Si", "Si", "Si", "Si", "Si", "Si", "Si", "Fe", "Fe", "Fe", "Fe", "Fe", "Fe", "Fe", "Si", "Si", "Si", "Si", "Si", "N", "Ga", "Ga", "N", "N", "Ga", "Ga", "N", "Ga", "N", "Ga", "N", "N", "Ga", "N", "Ga", "N", "Ga", "N", "N", "N", "Ga", "Ga", "Ga", "Ga", "N", "Ga", "N", "Ga", "N", "Ga", "N", "Ga", "N", "Ga", "N", "Ga", "N", "Ga", "N", "Ga", "N", "Ga", "N", "Ga", "N", "Ga", "N", "Ga", "N", "Ga", "N", "Ga", "N", "Ga", "N", "Ga", "N", "Ga", "N", "Ga", "N", "Ga", "N", "Ga", "N", "Ga", "N", "Ga", "N", "Ga", "N", "Ga", "Ga", "Ga", "N", "N", "N", "Ga", "N", "Ga", "N", "Ga", "N", "N", "Ga", "N", "Ga", "N", "Ga", "Ga", "N", "N", "Ga", "Ga", "N", "Si", "Si", "Si", "Si", "Si", "Fe", "Fe", "Fe", "Fe", "Fe", "Fe", "Fe", "Si", "Si", "Si", "Si", "Si", "Si", "Si", "Si", "Si", "Si", "Si", "Si", "Si", "Si", "Fe", "Fe", "Fe", "Fe", "Fe", "Fe", "Fe", "Si", "Si", "Si", "Si", "Si", "Si", "Si"], "cartesian_positions_angstrom": [[-1.789, 2.893, -14.786], [-0.954, 6.624, -14.756], [0.477, 4.372, -14.7], [-0.32, 0.687, -14.698], [-4.544, 7.329, -14.688], [-2.22, 8.867, -14.683], [-3.247, 5.147, -14.589], [0.93, 6.27, -13.556], [2.343, 4.038, -13.462], [-1.366, 4.723, -13.477], [-3.59, 3.236, -13.402], [0.022, 2.51, -13.39], [-2.734, 7.038, -13.368], [-4.938, 5.547, -12.813], [-0.878, 6.452, -12.186], [-0.652, 0.649, -12.093], [-1.737, 3.006, -12.004], [-2.02, 8.669, -11.884], [-4.637, 7.686, -11.867], [-1.648, 3.243, -10.229], [-4.757, 5.353, -10.211], [-1.544, 5.242, -10.147], [1.583, 3.133, -10.165], [-1.705, 8.528, -10.126], [1.646, 5.152, -10.02], [-0.055, 7.796, -9.266], [-3.144, 5.838, -9.228], [-0.049, 2.566, -9.219], [0.04, 5.816, -9.162], [-3.196, 7.785, -9.151], [0.052, 0.634, -9.107], [-3.203, 3.225, -7.417], [-3.183, 5.181, -7.365], [-0.013, 3.236, -7.394], [0.008, 5.188, -7.315], [-3.201, 8.426, -7.341], [-3.163, 10.382, -7.294], [-1.597, 5.827, -6.443], [-4.755, 5.829, -6.424], [1.601, 5.831, -6.422], [-1.606, 2.593, -6.453], [-1.593, 7.782, -6.437], [-4.797, 7.782, -6.432], [-1.596, 5.193, -4.589], [-1.598, 3.237, -4.62], [-4.776, 5.192, -4.58], [-1.592, 8.43, -4.611], [1.594, 5.194, -4.579], [1.589, 3.239, -4.607], [-3.188, 2.599, -3.682], [0.0, 5.836, -3.682], [-3.188, 7.792, -3.682], [-3.188, 5.836, -3.682], [0.0, 2.599, -3.682], [0.0, 0.642, -3.682], [0.0, 5.196, -1.841], [0.0, 3.239, -1.841], [-3.188, 5.196, -1.841], [-3.188, 3.239, -1.841], [0.0, 0.002, -1.841], [-3.188, 8.433, -1.841], [-1.594, 2.599, -0.92], [1.594, 5.836, -0.92], [-1.594, 7.792, -0.92], [-1.594, 5.836, -0.92], [1.594, 2.599, -0.92], [-4.783, 5.836, -0.92], [1.594, 5.196, 0.92], [1.594, 3.239, 0.92], [-1.594, 5.196, 0.92], [-1.594, 3.239, 0.92], [-4.783, 5.196, 0.92], [-1.594, 8.433, 0.92], [0.0, 2.599, 1.841], [0.0, 0.642, 1.841], [-3.188, 2.599, 1.841], [0.0, 5.836, 1.841], [-3.188, 7.792, 1.841], [-3.188, 5.836, 1.841], [0.0, 0.002, 3.682], [-3.188, 8.433, 3.682], [0.0, 5.196, 3.682], [0.0, 3.239, 3.682], [-3.188, 5.196, 3.682], [-3.188, 3.239, 3.682], [1.593, 2.599, 4.59], [-4.786, 5.836, 4.62], [-1.588, 2.597, 4.581], [1.596, 5.835, 4.61], [-1.594, 7.794, 4.58], [-1.599, 5.838, 4.606], [-1.608, 5.192, 6.432], [1.597, 5.192, 6.438], [-4.794, 5.197, 6.453], [-1.586, 8.436, 6.422], [-1.565, 3.24, 6.424], [1.593, 3.238, 6.443], [0.027, 7.794, 7.294], [-0.012, 5.838, 7.341], [-3.179, 7.794, 7.315], [-3.201, 5.842, 7.394], [0.007, 2.594, 7.366], [-0.014, 0.637, 7.418], [-3.135, 3.245, 9.106], [-0.006, 5.202, 9.151], [-3.148, 8.424, 9.162], [-3.236, 5.177, 9.22], [0.048, 3.254, 9.228], [3.134, 5.211, 9.268], [-1.541, 7.765, 10.018], [1.484, 5.948, 10.125], [-1.604, 5.745, 10.166], [-4.73, 7.851, 10.149], [-1.567, 2.771, 10.21], [-4.836, 5.853, 10.23], [-1.446, 5.106, 11.867], [1.171, 6.083, 11.882], [-4.924, 5.616, 12.003], [-3.838, 3.262, 12.091], [2.321, 3.87, 12.184], [-1.746, 2.962, 12.818], [0.46, 4.456, 13.37], [-3.163, 5.124, 13.39], [-0.4, 0.656, 13.404], [-4.552, 7.336, 13.473], [-0.846, 6.651, 13.461], [-2.254, 8.883, 13.56], [-0.055, 2.568, 14.589], [0.97, 6.288, 14.68], [-1.35, 4.753, 14.687], [-3.503, 3.302, 14.695], [-2.71, 6.986, 14.699], [2.238, 4.044, 14.755], [-4.973, 5.513, 14.782], [-1.341, 4.764, 17.051], [-2.706, 6.987, 17.046], [2.29, 4.022, 17.074], [0.94, 6.255, 17.048], [-3.597, 3.29, 17.052], [-4.982, 5.515, 17.082], [0.006, 2.544, 17.013], [-0.887, 6.629, 18.432], [-2.247, 8.848, 18.439], [-0.429, 0.692, 18.436], [-1.797, 2.914, 18.448], [-3.164, 5.138, 18.451], [-4.531, 7.368, 18.453], [0.475, 4.394, 18.442], [-1.352, 4.772, 19.812], [-2.703, 7.002, 19.833], [2.321, 4.036, 19.829], [0.934, 6.258, 19.798], [-3.636, 3.286, 19.873], [-4.984, 5.507, 19.835], [0.031, 2.54, 19.84]]}, "structure_relaxed_in_r2scan": {"lattice_angstrom": [[3.188, 5.194, 0.0], [-6.377, 5.194, 0.0], [-0.457, -1.837, 36.987]], "species": ["Si", "Si", "Si", "Si", "Si", "Si", "Si", "Fe", "Fe", "Fe", "Fe", "Fe", "Fe", "Fe", "Si", "Si", "Si", "Si", "Si", "N", "Ga", "Ga", "N", "N", "Ga", "Ga", "N", "Ga", "N", "Ga", "N", "N", "Ga", "N", "Ga", "N", "Ga", "N", "N", "N", "Ga", "Ga", "Ga", "Ga", "N", "Ga", "N", "Ga", "N", "Ga", "N", "Ga", "N", "Ga", "N", "Ga", "N", "Ga", "N", "Ga", "N", "Ga", "N", "Ga", "N", "Ga", "N", "Ga", "N", "Ga", "N", "Ga", "N", "Ga", "N", "Ga", "N", "Ga", "N", "Ga", "N", "Ga", "N", "Ga", "N", "Ga", "N", "Ga", "N", "Ga", "N", "Ga", "Ga", "Ga", "N", "N", "N", "Ga", "N", "Ga", "N", "Ga", "N", "N", "Ga", "N", "Ga", "N", "Ga", "Ga", "N", "N", "Ga", "Ga", "N", "Si", "Si", "Si", "Si", "Si", "Fe", "Fe", "Fe", "Fe", "Fe", "Fe", "Fe", "Si", "Si", "Si", "Si", "Si", "Si", "Si", "Si", "Si", "Si", "Si", "Si", "Si", "Si", "Fe", "Fe", "Fe", "Fe", "Fe", "Fe", "Fe", "Si", "Si", "Si", "Si", "Si", "Si", "Si"], "cartesian_positions_angstrom": [[-1.805, 2.835, -14.829], [-0.953, 6.589, -14.797], [0.499, 4.352, -14.736], [-0.332, 0.662, -14.718], [-4.561, 7.288, -14.711], [-2.224, 8.835, -14.718], [-3.246, 5.112, -14.626], [0.915, 6.248, -13.566], [2.357, 4.006, -13.486], [-1.361, 4.686, -13.568], [-3.597, 3.2, -13.416], [0.004, 2.491, -13.394], [-2.724, 7.012, -13.41], [-4.968, 5.521, -12.813], [-0.919, 6.368, -12.204], [-0.682, 0.61, -12.118], [-1.74, 3.012, -12.022], [-2.011, 8.643, -11.897], [-4.64, 7.658, -11.881], [-1.648, 3.277, -10.22], [-4.756, 5.369, -10.23], [-1.533, 5.295, -10.144], [1.577, 3.145, -10.161], [-1.697, 8.539, -10.117], [1.647, 5.181, -10.051], [-0.048, 7.82, -9.267], [-3.148, 5.856, -9.203], [-0.051, 2.587, -9.228], [0.058, 5.849, -9.136], [-3.204, 7.801, -9.157], [0.053, 0.66, -9.1], [-3.202, 3.241, -7.402], [-3.185, 5.196, -7.374], [-0.013, 3.251, -7.383], [0.014, 5.205, -7.324], [-3.202, 8.441, -7.333], [-3.162, 10.398, -7.312], [-1.595, 5.838, -6.434], [-4.756, 5.84, -6.414], [1.606, 5.844, -6.411], [-1.605, 2.603, -6.458], [-1.594, 7.791, -6.444], [-4.799, 7.792, -6.439], [-1.596, 5.196, -4.6], [-1.597, 3.24, -4.609], [-4.776, 5.194, -4.591], [-1.593, 8.432, -4.601], [1.595, 5.197, -4.589], [1.589, 3.241, -4.597], [-3.188, 2.599, -3.682], [0.0, 5.836, -3.682], [-3.188, 7.792, -3.682], [-3.188, 5.836, -3.682], [0.0, 2.599, -3.682], [0.0, 0.642, -3.682], [0.0, 5.196, -1.841], [0.0, 3.239, -1.841], [-3.188, 5.196, -1.841], [-3.188, 3.239, -1.841], [0.0, 0.002, -1.841], [-3.188, 8.433, -1.841], [-1.594, 2.599, -0.92], [1.594, 5.836, -0.92], [-1.594, 7.792, -0.92], [-1.594, 5.836, -0.92], [1.594, 2.599, -0.92], [-4.783, 5.836, -0.92], [1.594, 5.196, 0.92], [1.594, 3.239, 0.92], [-1.594, 5.196, 0.92], [-1.594, 3.239, 0.92], [-4.783, 5.196, 0.92], [-1.594, 8.433, 0.92], [0.0, 2.599, 1.841], [0.0, 0.642, 1.841], [-3.188, 2.599, 1.841], [0.0, 5.836, 1.841], [-3.188, 7.792, 1.841], [-3.188, 5.836, 1.841], [0.0, 0.002, 3.682], [-3.188, 8.433, 3.682], [0.0, 5.196, 3.682], [0.0, 3.239, 3.682], [-3.188, 5.196, 3.682], [-3.188, 3.239, 3.682], [1.592, 2.6, 4.599], [-4.786, 5.839, 4.607], [-1.588, 2.599, 4.591], [1.596, 5.836, 4.599], [-1.593, 7.795, 4.588], [-1.599, 5.839, 4.596], [-1.61, 5.199, 6.437], [1.594, 5.198, 6.442], [-4.794, 5.203, 6.456], [-1.582, 8.444, 6.409], [-1.567, 3.247, 6.414], [1.593, 3.244, 6.433], [0.026, 7.806, 7.31], [-0.013, 5.848, 7.33], [-3.174, 7.807, 7.322], [-3.202, 5.853, 7.38], [0.004, 2.604, 7.373], [-0.014, 0.649, 7.4], [-3.135, 3.264, 9.098], [-0.015, 5.212, 9.154], [-3.131, 8.454, 9.133], [-3.239, 5.191, 9.225], [0.041, 3.267, 9.202], [3.14, 5.231, 9.265], [-1.542, 7.787, 10.048], [1.491, 5.951, 10.114], [-1.612, 5.752, 10.157], [-4.721, 7.9, 10.143], [-1.567, 2.781, 10.228], [-4.836, 5.883, 10.216], [-1.452, 5.075, 11.877], [1.174, 6.06, 11.894], [-4.928, 5.62, 12.016], [-3.874, 3.221, 12.115], [2.273, 3.79, 12.198], [-1.782, 2.938, 12.809], [0.464, 4.43, 13.402], [-3.186, 5.101, 13.389], [-0.409, 0.619, 13.41], [-4.554, 7.3, 13.556], [-0.834, 6.618, 13.482], [-2.275, 8.861, 13.566], [-0.059, 2.532, 14.619], [0.964, 6.253, 14.709], [-1.373, 4.706, 14.706], [-3.521, 3.274, 14.714], [-2.696, 6.963, 14.727], [2.231, 4.007, 14.791], [-4.991, 5.451, 14.822], [-1.353, 4.745, 17.076], [-2.706, 6.975, 17.082], [2.288, 4.004, 17.11], [0.934, 6.245, 17.079], [-3.601, 3.274, 17.086], [-4.989, 5.499, 17.123], [0.002, 2.52, 17.047], [-0.89, 6.61, 18.484], [-2.254, 8.83, 18.482], [-0.433, 0.672, 18.487], [-1.802, 2.895, 18.505], [-3.17, 5.119, 18.5], [-4.53, 7.351, 18.5], [0.468, 4.376, 18.474], [-1.352, 4.751, 19.869], [-2.71, 6.987, 19.9], [2.314, 4.018, 19.896], [0.929, 6.233, 19.857], [-3.643, 3.26, 19.935], [-4.992, 5.485, 19.907], [0.031, 2.529, 19.897]]}}, {"contact_face": "(001)", "contact_strains_percent": [-3.2, -5.0], "area_angstrom2": 66.2, "formula": "Fe30Ga64N64Si58", "electron_barrier_eV": 0.44, "hole_barrier_eV": 2.71, "interface_energy_J_per_m2": 1.29, "k_mesh": [6, 2, 1], "largest_force_eV_per_angstrom": 0.057, "relaxation_settled": true, "thickest_mixed_layer_angstrom": 0.0, "contact_atoms": 88, "contact_atoms_over_3.6_angstrom_from_the_semiconductors": 70, "structure_from_the_learned_potential": {"lattice_angstrom": [[0.0, 5.194, 0.0], [-12.754, 0.0, 0.0], [-3.848, -2.609, 37.63]], "species": ["Si", "Si", "Si", "Si", "Si", "Si", "Si", "Si", "Si", "Si", "Fe", "Fe", "Fe", "Fe", "Fe", "Fe", "Fe", "Fe", "Fe", "Fe", "Si", "Si", "Si", "Si", "Si", "Si", "Si", "Si", "Si", "N", "N", "N", "N", "Ga", "Ga", "Ga", "Ga", "Ga", "Ga", "Ga", "N", "Ga", "N", "N", "N", "N", "N", "N", "Ga", "N", "Ga", "Ga", "Ga", "Ga", "Ga", "N", "N", "Ga", "Ga", "N", "N", "Ga", "N", "Ga", "N", "Ga", "N", "Ga", "N", "Ga", "N", "Ga", "N", "Ga", "N", "Ga", "N", "Ga", "N", "Ga", "N", "Ga", "N", "Ga", "N", "Ga", "N", "Ga", "N", "Ga", "N", "Ga", "N", "Ga", "N", "Ga", "N", "Ga", "N", "Ga", "N", "Ga", "N", "Ga", "N", "Ga", "N", "Ga", "N", "Ga", "N", "Ga", "N", "Ga", "N", "Ga", "N", "Ga", "N", "Ga", "N", "Ga", "N", "Ga", "N", "N", "N", "Ga", "Ga", "N", "N", "Ga", "Ga", "Ga", "Ga", "Ga", "N", "Ga", "N", "N", "N", "N", "N", "N", "Ga", "N", "Ga", "Ga", "Ga", "Ga", "Ga", "Ga", "Ga", "N", "N", "N", "N", "Si", "Si", "Si", "Si", "Si", "Si", "Si", "Si", "Si", "Fe", "Fe", "Fe", "Fe", "Fe", "Fe", "Fe", "Fe", "Fe", "Fe", "Si", "Si", "Si", "Si", "Si", "Si", "Si", "Si", "Si", "Si", "Si", "Si", "Si", "Si", "Si", "Si", "Si", "Si", "Si", "Si", "Fe", "Fe", "Fe", "Fe", "Fe", "Fe", "Fe", "Fe", "Fe", "Fe", "Si", "Si", "Si", "Si", "Si", "Si", "Si", "Si", "Si", "Si"], "cartesian_positions_angstrom": [[-3.175, 0.533, -15.164], [-3.175, 3.122, -15.147], [-0.587, 3.124, -15.12], [-5.765, 3.124, -15.083], [-5.754, 0.535, -15.054], [-0.597, 0.536, -15.091], [-10.824, 3.135, -14.989], [-8.28, 3.135, -14.966], [-8.274, 0.535, -14.928], [-10.832, 0.536, -14.951], [-4.451, 4.41, -13.824], [-1.893, 4.411, -13.845], [-1.898, 1.841, -13.82], [-4.446, 1.843, -13.8], [-12.135, 4.403, -13.573], [-6.971, 4.404, -13.543], [-6.973, 1.868, -13.532], [-12.132, 1.867, -13.562], [-9.555, 1.865, -13.52], [-9.556, 4.407, -13.51], [-3.165, 0.501, -12.47], [-0.77, 0.547, -12.318], [-5.573, 0.549, -12.298], [-8.228, 0.56, -12.188], [-10.89, 0.559, -12.2], [-5.262, 3.128, -12.148], [-1.101, 3.127, -12.163], [-10.97, 3.136, -12.03], [-8.154, 3.136, -12.019], [-4.891, 3.228, -10.36], [-1.485, 3.228, -10.373], [-8.029, 3.222, -10.224], [-11.105, 3.222, -10.234], [-1.554, 0.05, -10.114], [-4.827, 0.05, -10.097], [-11.129, 0.046, -9.958], [-8.006, 0.046, -9.948], [-3.188, 2.594, -9.426], [-6.408, 2.58, -9.251], [-12.726, 2.58, -9.26], [-3.188, 0.637, -9.212], [-9.569, 2.576, -9.183], [-6.389, 0.638, -9.087], [-12.747, 0.638, -9.097], [-9.57, 0.642, -9.011], [-3.188, 3.227, -7.535], [-6.383, 3.231, -7.416], [-12.749, 3.232, -7.422], [-3.187, 5.189, -7.365], [-9.567, 3.231, -7.36], [-6.374, 5.184, -7.276], [-0.005, 5.185, -7.284], [-9.567, 5.178, -7.221], [-1.612, 2.593, -6.494], [-4.763, 2.593, -6.493], [-1.614, 0.636, -6.435], [-4.762, 0.635, -6.434], [-7.962, 2.586, -6.433], [-11.172, 2.586, -6.434], [-11.176, 0.636, -6.384], [-7.959, 0.636, -6.382], [-4.776, -0.001, -4.588], [-4.778, 3.233, -4.645], [-1.6, -0.001, -4.589], [-1.599, 3.233, -4.646], [-11.164, -0.006, -4.557], [-11.162, 3.236, -4.609], [-7.967, -0.007, -4.556], [-7.97, 3.236, -4.608], [-6.377, 2.599, -3.682], [-6.377, 0.642, -3.682], [-3.188, 2.599, -3.682], [-3.188, 0.642, -3.682], [0.0, 2.599, -3.682], [0.0, 0.642, -3.682], [-9.565, 2.599, -3.682], [-9.565, 0.642, -3.682], [-3.188, 0.002, -1.841], [-3.188, 3.239, -1.841], [0.0, 0.002, -1.841], [0.0, 3.239, -1.841], [-9.565, 0.002, -1.841], [-9.565, 3.239, -1.841], [-6.377, 0.002, -1.841], [-6.377, 3.239, -1.841], [-4.783, 2.599, -0.92], [-4.783, 0.642, -0.92], [-1.594, 2.599, -0.92], [-1.594, 0.642, -0.92], [-11.16, 2.599, -0.92], [-11.16, 0.642, -0.92], [-7.971, 2.599, -0.92], [-7.971, 0.642, -0.92], [-1.594, 0.002, 0.92], [-1.594, 3.239, 0.92], [-11.16, 0.002, 0.92], [-11.16, 3.239, 0.92], [-7.971, 0.002, 0.92], [-7.971, 3.239, 0.92], [-4.783, 0.002, 0.92], [-4.783, 3.239, 0.92], [-3.188, 2.599, 1.841], [-3.188, 0.642, 1.841], [0.0, 2.599, 1.841], [0.0, 0.642, 1.841], [-9.565, 2.599, 1.841], [-9.565, 0.642, 1.841], [-6.377, 2.599, 1.841], [-6.377, 0.642, 1.841], [0.0, 0.002, 3.682], [0.0, 3.239, 3.682], [-9.565, 0.002, 3.682], [-9.565, 3.239, 3.682], [-6.377, 0.002, 3.682], [-6.377, 3.239, 3.682], [-3.188, 0.002, 3.682], [-3.188, 3.239, 3.682], [-1.59, 2.593, 4.558], [-1.592, 0.641, 4.61], [-11.154, 2.598, 4.589], [-11.155, 0.638, 4.645], [-7.977, 2.598, 4.588], [-7.976, 0.638, 4.644], [-4.786, 2.593, 4.556], [-4.785, 0.642, 4.608], [-4.794, 3.24, 6.383], [-1.578, 3.24, 6.385], [-1.582, 5.189, 6.435], [-4.792, 5.189, 6.434], [-7.991, 3.239, 6.433], [-11.141, 3.24, 6.434], [-11.142, 5.196, 6.494], [-7.99, 5.196, 6.492], [-3.186, 2.59, 7.222], [-6.38, 2.596, 7.276], [-12.748, 2.597, 7.285], [-3.188, 0.642, 7.362], [-9.565, 2.602, 7.362], [-6.372, 0.643, 7.416], [-0.005, 0.643, 7.424], [-9.566, 0.64, 7.533], [-3.186, 3.25, 9.012], [-6.367, 3.247, 9.086], [-0.006, 3.246, 9.098], [-3.187, 5.185, 9.185], [-9.566, 3.247, 9.207], [-6.348, 5.189, 9.252], [-0.029, 5.19, 9.261], [-9.567, 5.204, 9.422], [-1.625, 2.654, 9.955], [-4.75, 2.653, 9.946], [-11.195, 2.66, 10.114], [-7.929, 2.659, 10.097], [-4.728, 0.638, 10.227], [-1.65, 0.637, 10.237], [-7.866, 0.643, 10.359], [-11.268, 0.643, 10.375], [-4.604, 0.546, 12.021], [-1.786, 0.546, 12.032], [-7.503, 0.536, 12.146], [-11.65, 0.535, 12.16], [-4.526, 3.164, 12.189], [-1.862, 3.163, 12.2], [-7.18, 3.154, 12.299], [-11.988, 3.151, 12.32], [-9.592, 3.104, 12.467], [-3.2, 1.819, 13.515], [-3.198, 4.472, 13.521], [-0.623, 4.474, 13.569], [-5.781, 4.472, 13.538], [-5.784, 1.814, 13.547], [-0.622, 1.814, 13.58], [-10.857, 4.447, 13.824], [-8.311, 4.447, 13.802], [-8.306, 1.819, 13.823], [-10.863, 1.821, 13.846], [-4.478, 3.143, 14.929], [-1.923, 3.144, 14.953], [-4.472, 0.55, 14.967], [-1.93, 0.549, 14.992], [-6.998, 3.141, 15.052], [-12.158, 3.142, 15.093], [-6.99, 0.537, 15.082], [-12.166, 0.537, 15.121], [-9.578, 0.535, 15.149], [-9.577, 3.139, 15.163], [-4.456, 3.128, 17.31], [-1.912, 3.129, 17.344], [-12.145, 3.127, 17.437], [-9.599, 3.126, 17.463], [-7.024, 3.126, 17.383], [-4.456, 0.53, 17.325], [-1.91, 0.531, 17.359], [-12.145, 0.529, 17.449], [-9.599, 0.527, 17.456], [-7.023, 0.528, 17.395], [-3.186, 1.832, 18.775], [-0.662, 1.832, 18.858], [-10.874, 1.83, 18.877], [-8.3, 1.828, 18.816], [-5.727, 1.83, 18.756], [-3.186, 4.423, 18.774], [-0.662, 4.423, 18.859], [-10.874, 4.423, 18.876], [-8.3, 4.424, 18.816], [-5.727, 4.423, 18.756], [-4.456, 3.129, 20.195], [-1.936, 3.131, 20.287], [-12.144, 3.13, 20.321], [-9.576, 3.129, 20.246], [-7.001, 3.128, 20.167], [-4.456, 0.531, 20.183], [-1.937, 0.533, 20.272], [-12.145, 0.532, 20.306], [-9.576, 0.53, 20.234], [-7.001, 0.529, 20.176]]}, "structure_relaxed_in_r2scan": {"lattice_angstrom": [[0.0, 5.194, 0.0], [-12.754, 0.0, 0.0], [-3.84, -2.595, 37.694]], "species": ["Si", "Si", "Si", "Si", "Si", "Si", "Si", "Si", "Si", "Si", "Fe", "Fe", "Fe", "Fe", "Fe", "Fe", "Fe", "Fe", "Fe", "Fe", "Si", "Si", "Si", "Si", "Si", "Si", "Si", "Si", "Si", "N", "N", "N", "N", "Ga", "Ga", "Ga", "Ga", "Ga", "Ga", "Ga", "N", "Ga", "N", "N", "N", "N", "N", "N", "Ga", "N", "Ga", "Ga", "Ga", "Ga", "Ga", "N", "N", "Ga", "Ga", "N", "N", "Ga", "N", "Ga", "N", "Ga", "N", "Ga", "N", "Ga", "N", "Ga", "N", "Ga", "N", "Ga", "N", "Ga", "N", "Ga", "N", "Ga", "N", "Ga", "N", "Ga", "N", "Ga", "N", "Ga", "N", "Ga", "N", "Ga", "N", "Ga", "N", "Ga", "N", "Ga", "N", "Ga", "N", "Ga", "N", "Ga", "N", "Ga", "N", "Ga", "N", "Ga", "N", "Ga", "N", "Ga", "N", "Ga", "N", "Ga", "N", "Ga", "N", "Ga", "N", "N", "N", "Ga", "Ga", "N", "N", "Ga", "Ga", "Ga", "Ga", "Ga", "N", "Ga", "N", "N", "N", "N", "N", "N", "Ga", "N", "Ga", "Ga", "Ga", "Ga", "Ga", "Ga", "Ga", "N", "N", "N", "N", "Si", "Si", "Si", "Si", "Si", "Si", "Si", "Si", "Si", "Fe", "Fe", "Fe", "Fe", "Fe", "Fe", "Fe", "Fe", "Fe", "Fe", "Si", "Si", "Si", "Si", "Si", "Si", "Si", "Si", "Si", "Si", "Si", "Si", "Si", "Si", "Si", "Si", "Si", "Si", "Si", "Si", "Fe", "Fe", "Fe", "Fe", "Fe", "Fe", "Fe", "Fe", "Fe", "Fe", "Si", "Si", "Si", "Si", "Si", "Si", "Si", "Si", "Si", "Si"], "cartesian_positions_angstrom": [[-3.179, 0.532, -15.18], [-3.179, 3.124, -15.164], [-0.58, 3.125, -15.131], [-5.781, 3.125, -15.104], [-5.752, 0.535, -15.075], [-0.608, 0.535, -15.101], [-10.831, 3.135, -14.997], [-8.283, 3.135, -14.982], [-8.275, 0.537, -14.948], [-10.841, 0.537, -14.96], [-4.457, 4.414, -13.846], [-1.896, 4.414, -13.859], [-1.899, 1.838, -13.839], [-4.454, 1.839, -13.826], [-12.144, 4.409, -13.563], [-6.969, 4.409, -13.545], [-6.97, 1.866, -13.516], [-12.143, 1.866, -13.534], [-9.558, 1.857, -13.518], [-9.559, 4.41, -13.518], [-3.172, 0.51, -12.5], [-0.779, 0.546, -12.32], [-5.574, 0.547, -12.309], [-8.236, 0.555, -12.191], [-10.887, 0.555, -12.199], [-5.284, 3.127, -12.172], [-1.083, 3.125, -12.18], [-10.959, 3.139, -12.039], [-8.164, 3.14, -12.033], [-4.892, 3.236, -10.352], [-1.48, 3.235, -10.36], [-8.028, 3.241, -10.208], [-11.099, 3.241, -10.214], [-1.535, 0.069, -10.14], [-4.839, 0.068, -10.129], [-11.124, 0.066, -9.968], [-8.005, 0.066, -9.962], [-3.186, 2.6, -9.456], [-6.408, 2.593, -9.264], [-12.72, 2.594, -9.269], [-3.186, 0.648, -9.223], [-9.565, 2.591, -9.189], [-6.391, 0.658, -9.07], [-12.739, 0.658, -9.075], [-9.566, 0.663, -8.992], [-3.187, 3.233, -7.53], [-6.384, 3.239, -7.404], [-12.745, 3.239, -7.408], [-3.187, 5.199, -7.395], [-9.565, 3.24, -7.344], [-6.374, 5.193, -7.289], [-0.002, 5.194, -7.293], [-9.566, 5.188, -7.228], [-1.612, 2.597, -6.509], [-4.762, 2.596, -6.508], [-1.617, 0.641, -6.43], [-4.758, 0.641, -6.43], [-7.96, 2.589, -6.438], [-11.17, 2.589, -6.439], [-11.174, 0.642, -6.369], [-7.957, 0.642, -6.368], [-4.775, 0.001, -4.602], [-4.777, 3.234, -4.638], [-1.601, 0.001, -4.602], [-1.599, 3.234, -4.638], [-11.164, -0.005, -4.564], [-11.162, 3.238, -4.597], [-7.967, -0.005, -4.564], [-7.969, 3.238, -4.596], [-6.377, 2.599, -3.682], [-6.377, 0.642, -3.682], [-3.188, 2.599, -3.682], [-3.188, 0.642, -3.682], [0.0, 2.599, -3.682], [0.0, 0.642, -3.682], [-9.565, 2.599, -3.682], [-9.565, 0.642, -3.682], [-3.188, 0.002, -1.841], [-3.188, 3.239, -1.841], [0.0, 0.002, -1.841], [0.0, 3.239, -1.841], [-9.565, 0.002, -1.841], [-9.565, 3.239, -1.841], [-6.377, 0.002, -1.841], [-6.377, 3.239, -1.841], [-4.783, 2.599, -0.92], [-4.783, 0.642, -0.92], [-1.594, 2.599, -0.92], [-1.594, 0.642, -0.92], [-11.16, 2.599, -0.92], [-11.16, 0.642, -0.92], [-7.971, 2.599, -0.92], [-7.971, 0.642, -0.92], [-1.594, 0.002, 0.92], [-1.594, 3.239, 0.92], [-11.16, 0.002, 0.92], [-11.16, 3.239, 0.92], [-7.971, 0.002, 0.92], [-7.971, 3.239, 0.92], [-4.783, 0.002, 0.92], [-4.783, 3.239, 0.92], [-3.188, 2.599, 1.841], [-3.188, 0.642, 1.841], [0.0, 2.599, 1.841], [0.0, 0.642, 1.841], [-9.565, 2.599, 1.841], [-9.565, 0.642, 1.841], [-6.377, 2.599, 1.841], [-6.377, 0.642, 1.841], [0.0, 0.002, 3.682], [0.0, 3.239, 3.682], [-9.565, 0.002, 3.682], [-9.565, 3.239, 3.682], [-6.377, 0.002, 3.682], [-6.377, 3.239, 3.682], [-3.188, 0.002, 3.682], [-3.188, 3.239, 3.682], [-1.59, 2.592, 4.564], [-1.592, 0.641, 4.596], [-11.153, 2.598, 4.601], [-11.154, 0.637, 4.638], [-7.978, 2.598, 4.601], [-7.977, 0.637, 4.637], [-4.786, 2.592, 4.563], [-4.785, 0.641, 4.595], [-4.797, 3.24, 6.367], [-1.58, 3.24, 6.368], [-1.584, 5.187, 6.438], [-4.793, 5.187, 6.437], [-7.996, 3.239, 6.428], [-11.137, 3.239, 6.429], [-11.142, 5.194, 6.508], [-7.992, 5.194, 6.507], [-3.188, 2.592, 7.226], [-6.38, 2.597, 7.287], [-12.752, 2.598, 7.291], [-3.189, 0.644, 7.342], [-9.567, 2.603, 7.393], [-6.37, 0.643, 7.402], [-0.009, 0.643, 7.406], [-9.567, 0.638, 7.528], [-3.188, 3.262, 8.99], [-6.363, 3.257, 9.067], [-0.015, 3.257, 9.072], [-3.189, 5.189, 9.186], [-9.568, 3.246, 9.22], [-6.346, 5.192, 9.262], [-0.034, 5.192, 9.266], [-9.568, 5.199, 9.453], [-1.63, 2.665, 9.965], [-4.749, 2.665, 9.959], [-11.218, 2.668, 10.137], [-7.915, 2.667, 10.126], [-4.726, 0.646, 10.205], [-1.655, 0.646, 10.21], [-7.862, 0.641, 10.348], [-11.274, 0.641, 10.357], [-4.59, 0.544, 12.029], [-1.795, 0.544, 12.036], [-7.47, 0.532, 12.168], [-11.672, 0.53, 12.177], [-4.518, 3.154, 12.187], [-1.867, 3.154, 12.194], [-7.18, 3.146, 12.304], [-11.976, 3.145, 12.316], [-9.582, 3.109, 12.496], [-3.196, 1.816, 13.515], [-3.196, 4.457, 13.512], [-0.612, 4.465, 13.531], [-5.784, 4.464, 13.513], [-5.786, 1.814, 13.539], [-0.61, 1.813, 13.558], [-10.856, 4.438, 13.834], [-8.3, 4.438, 13.821], [-8.298, 1.819, 13.842], [-10.858, 1.819, 13.854], [-4.48, 3.136, 14.943], [-1.914, 3.136, 14.955], [-4.472, 0.54, 14.978], [-1.924, 0.54, 14.992], [-7.002, 3.134, 15.07], [-12.146, 3.134, 15.096], [-6.974, 0.53, 15.099], [-12.174, 0.53, 15.126], [-9.575, 0.529, 15.16], [-9.576, 3.131, 15.175], [-4.454, 3.134, 17.345], [-1.91, 3.135, 17.369], [-12.139, 3.134, 17.446], [-9.594, 3.132, 17.47], [-7.02, 3.134, 17.403], [-4.451, 0.536, 17.355], [-1.912, 0.537, 17.38], [-12.141, 0.536, 17.456], [-9.594, 0.536, 17.461], [-7.018, 0.535, 17.414], [-3.181, 1.837, 18.82], [-0.66, 1.837, 18.869], [-10.872, 1.835, 18.893], [-8.298, 1.834, 18.844], [-5.724, 1.835, 18.796], [-3.181, 4.43, 18.818], [-0.66, 4.43, 18.871], [-10.872, 4.431, 18.89], [-8.298, 4.431, 18.844], [-5.724, 4.431, 18.799], [-4.456, 3.134, 20.243], [-1.932, 3.135, 20.32], [-12.142, 3.134, 20.344], [-9.576, 3.134, 20.286], [-7.001, 3.132, 20.22], [-4.454, 0.536, 20.233], [-1.93, 0.537, 20.308], [-12.145, 0.536, 20.334], [-9.578, 0.535, 20.275], [-7.002, 0.536, 20.228]]}}], "notes_on_the_results": {"notes": ["the search could add or remove atoms at the chemical potentials given, as if from a reservoir, and the interface energy includes what that gained; had the two crystals been their only source, with pure elements left over, the same cells would give 1.52 J/m², or less if those elements reacted in turn"]}, "run_times": ["structure search with the learned potential PET-MAD, 3 runs (148 to 216 atoms): 937 to 1,418 s each on 16 vCPUs (AMD EPYC).", "r²SCAN relaxation in our DFT code, 2 runs (155 to 216 atoms): 160 to 686 s each on 16 vCPUs (AMD EPYC).", "r²SCAN single point in our DFT code (155 atoms): 1,096 s on 16 vCPUs (AMD EPYC).", "r²SCAN single point in our DFT code (216 atoms): 214 s on 16 vCPUs (AMD EPYC)."]}